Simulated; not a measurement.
{"formula": "Au2P3", "space_group": "C2/m", "property": "plasma frequency and Fermi velocity", "method": {"name": "r²SCAN", "program": "The DFT code and BoltzTraP2 26.3.1", "known_error": "In our tests on 28 metals, its plasma frequencies missed the measured ones by 13% in the median and were mostly too high, most of all in the magnets Fe and FeSn, at 1.7 and 2.6 times the measured."}, "caution": "Some of these results are doubtful; see the notes after them.", "values": {"plasma_frequency_eV": null, "rms_fermi_velocity_1e5_m_per_s": null, "resistivity_times_mean_free_path_1e-16_ohm_m2": null}, "structure": {"cell": {"a": 5.892, "b": 14.452, "c": 4.735, "beta": 107.67}, "sites": [["Au", "4e", 0.25, 0.25, 0], ["Au", "4h", 0, 0.1098, 0.5], ["P", "4i", 0.3181, 0, 0.0327], ["P", "8j", 0.1713, 0.378, 0.6789]], "relaxed_in": "r²SCAN", "starting_structure": "a measured one from the Crystallography Open Database"}, "ground_state": {"method": "r²SCAN", "program": "dft", "energy_above_hull_meV_per_atom": 0, "magnetic_order": "none"}, "notes_on_the_results": {"notes": ["BoltzTraP2 interpolated the bands from 2461 irreducible k-points. The sums over the Fermi surface are at 300 K, without spin–orbit coupling. The plasma frequency is Drude's, unscreened. All electrons are taken to have one mean free path λ, which isn't calculated. Correlations that make electrons heavier are left out. The figures below failed a check, so they are only a guide, and aren't given as values.", "The plasma frequency is 0.90 eV at 6° from the normal to the bc plane, 0.49 at 6° from c and 0.35 along b, with a root mean square of 0.62. The root-mean-square velocity is 4.29 × 10⁵ m/s.", "The resistivity times λ is 319 × 10⁻¹⁶ Ω m² at 3° from the normal to the bc plane, 907 at 3° from c and 1400 along b, with a harmonic mean of 603. A product of over 999 isn't given as a value, since it is only rough, and the k-mesh's noise can make it far too low.", "With under 0.02 states per eV and atom at the Fermi level the sums are unsure, since the k-meshes may miss or misjudge such small pockets of carriers.", "A check of the slopes at some points suggests that the interpolation makes the plasma frequency about 4% too low.", "The remaining notes are on the crystal's structure and ground state.", "The ground state's bands, in r²SCAN, touch or overlap only slightly, and that functional can close a real gap."]}, "run_times": {"this_property": ["r²SCAN single point with band energies, 8 runs (10 atoms, 135 k-points): from 8 s (bands at 124 k-points) to 84 s (bands at 1,230 k-points) on 16 vCPUs, summing to 3.2 min.", "BoltzTraP2, band interpolation and Boltzmann transport, 4 runs (10 atoms, 2 bands): from 2 s (124 irreducible k-points) to 29 s (2,461 irreducible k-points) on 4 vCPUs (AMD EPYC), summing to 38 s.", "Together these used 53 vCPU-minutes."]}}